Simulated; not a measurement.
{"property": "formation energy and charge levels of a defect in a 2D semiconductor or insulator", "host": "monolayer WS₂ (2H)", "formula": "WS2", "defect": "Cu on a site of W", "symbol": "Cu_W", "series": ["Atoms on a site of W, in monolayer WS₂, with what is put in changing", "Monolayers with Cu on the site of a cation, with the host changing"], "method": "Plane-wave PAW DFT in our DFT code, on a free-standing monolayer that repeats only in its plane, with no symmetry and no vibrations. r²SCAN+rVV10 made 97 rough relaxations in a cell of 48 sites at one k-point, from different sites, remade bonds, random moves and net spins, and from the lowest neutral shapes among 120 relaxations in the learned potential PET-MAD and in another. r²SCAN+rVV10 relaxed the lowest few at each charge in the main cell of 108 sites at Γ, and HSE06, which has no dispersion here, relaxed the lowest few of those, and each charge's shape at the next. r²SCAN+rVV10 also tried HSE06's lowest. rev-vdW-DF2 relaxed only r²SCAN+rVV10's lowest, or failing that HSE06's. Each of these three functionals has its own lattice, which is held. Forces were brought under 0.025 eV/Å. The charges from −2 to +2 were tried. The screened hybrid is a single point on HSE06's structure. It is r²SCAN with a share of exact exchange that follows the sheet's calculated screening, from 7% at short range to 100% at long range. Spin–orbit coupling is only in the values that name it, which are single points with any moment along the normal. Each listed charge's lowest state in the main cell was tested by our DFT code's search for lower electronic states. A charged cell is corrected to a lone defect by our own form of the dielectric-slab correction (after Komsa and others, Phys. Rev. X 4, 031044), with r²SCAN+rVV10's static polarisabilities and the far atoms' potentials.", "lab_check_and_known_error": "This kind missed its lab check for levels, sites and ionisation energies, and passed it for the type of doping. The levels were measured by tunnelling in Mo and W dichalcogenides on substrates, while these sheets are free, and are themselves uncertain by 0.1 to 0.35 eV. With spin–orbit shifts added, HSE06's one-electron levels missed 21 measured depths by 0.30 eV on average (14% of the gap, against a mark of 10%), mostly by being shallower, and ordered 87% of clearly different pairs rightly. Its charge transition levels missed 12 by 0.29 eV (15%), the screened hybrid's by 0.27 (14%), and both ordered only 55% rightly. HSE06 had the measured type of doping in 24 of 26 cases, and the site, shape or spin in 10 of 14, some of them measured on thicker crystals, and two hosts' ionisation energies missed by 3% on average. Before doubtful measurements were set aside those were 25 of 29, 10 of 15 and, for three hosts, 6%. No formation energy was checked against a measurement. In r²SCAN+rVV10, and mostly in Mo and W dichalcogenides, a cell about twice as large moved formation energies and levels by 0.02 eV on average (under 1% of the mean energy or gap), though a shallow carrier's can move by 0.2. In that functional VASP repeated 49 formation energies to 0.02 eV on average (0.7% of their mean size), and 99 levels to under 0.01 eV (0.3% of the gap). In 59 cases from across this kind, a search with three times the starts found an HSE06 state that was over 0.1 eV lower (4% of a typical gap) at 10 of 195 charges, by up to 0.85 eV, though at none in a Mo or W dichalcogenide.", "definitions": "A defect counts as named while its guests stay near their sites and no other atom leaves its own by most of a bond. Other defects of the same atoms, such as swaps, weren't searched in full. Charge transition levels are thermodynamic, between the lowest shapes and spins found at each charge, and include the weakly screened energy of charging a sheet in vacuum. Of the band gaps, only the screened hybrid's and G₀W₀'s have that energy too, so a level just beyond another method's edge (a negative depth) can be inside a free sheet's gap. The screened hybrid's depths can be a few tenths of an eV too large, as its gap is mostly wider than G₀W₀'s and lacks spin–orbit coupling. A substrate or a dielectric would narrow the gap, and make donors and acceptors shallower. A carrier spreads over the cell if its mean weight on the outer half of the atoms is over 60% of that on all. A charge that is only such a carrier isn't counted, and a method that doesn't hold a charge has no value for its levels. A defect that is positive at mid-gap acts as a donor, and one that is negative as an acceptor, while a neutral one may still be a deep trap. There two charges are given where a level lies within 0.1 eV, and a neutral defect's spread carrier counts as given up. The screening length is 2π times the in-plane polarisability. One-electron levels are Kohn–Sham eigenvalues above that method's valence band, aligned by the far atoms with no charge correction. They're among the ten bands on either side of the last filled one, less those that spread over the cell. Without spin or spin–orbit coupling each holds two electrons. HSE06's solid reservoirs have r²SCAN+rVV10's cells, which are scaled to its own minimum unless they hold layers, chains or molecules. In a limit that is rich in one of the host's elements, the monolayer sets the other's, and no further compound is considered. A method in which the monolayer is unstable against its elements has no such limits. Heights count from the bent sheet, and nearest atoms are in Å from the defect's middle, with z along the normal. Moments are Hirshfeld's. A small v is a vacancy.", "notes": ["Cu_W(0) has another spin within 0.05 eV in HSE06, so its spin is undecided.", "Cu_W(-1) has another spin within 0.05 eV in HSE06, so its spin is undecided.", "Cu_W(-2) is counted, in r²SCAN+rVV10 and the runs that start from it, with a net spin of 3 μB.", "Cu_W(-2) has another spin within 0.05 eV in HSE06, so its spin is undecided.", "Cu_W(-2) has opposed moments in HSE06, which favours them, so it may be a broken-symmetry stand-in for the true spin state. Its largest moment is 0.5 μB there, and 0.5 in r²SCAN+rVV10.", "In HSE06 the level to the charge +2 lies well inside the valence band, and isn't listed.", "In the screened hybrid the charge -2 is stable over less than 0.15 eV, which is within the method's error."], "host_values": {"lattice_constants_Å": {"HSE06": [3.159], "r²SCAN+rVV10": [3.17], "rev-vdW-DF2": [3.173]}, "bonds_in_HSE06_Å": {"W–S": [2.4]}, "band_gap_eV": {"HSE06": 2.36, "screened hybrid": 2.93, "r²SCAN+rVV10": 1.97, "rev-vdW-DF2": 1.86, "r²SCAN+rVV10 with spin–orbit coupling": 1.71, "G₀W₀ from r²SCAN, on HSE06's structure": 2.7}, "valence_band_from_the_vacuum_eV": {"HSE06": -6.11, "screened hybrid": -6.43, "r²SCAN+rVV10": -5.95, "rev-vdW-DF2": -5.93, "r²SCAN+rVV10 with spin–orbit coupling": -5.72}, "static_screening_length_in_r²SCAN+rVV10_Å": 37.7, "formation_energy_eV_per_formula_unit": {"HSE06": -2.74, "r²SCAN+rVV10": -2.55, "rev-vdW-DF2": -2.49}}, "formation_energy_when_neutral_eV": {"from fcc Cu and bcc W": {"HSE06": 6.19, "r²SCAN+rVV10": 5.71, "rev-vdW-DF2": 5.6}, "on the two limits": "They are lower bounds, since a guest's own compounds with the host's elements may form first, which can raise them by several eV.", "W-rich, with Cu from fcc Cu": {"HSE06": 6.19, "r²SCAN+rVV10": 5.71, "rev-vdW-DF2": 5.6}, "S-rich, with Cu from fcc Cu": {"HSE06": 3.45, "r²SCAN+rVV10": 3.16, "rev-vdW-DF2": 3.11}}, "charge_with_the_Fermi_level_at_mid_gap": {"HSE06": "0", "screened hybrid": "0", "r²SCAN+rVV10": "0", "rev-vdW-DF2": "0"}, "charges_stable_within_the_gap": {"HSE06": [1, 0, -1], "screened hybrid": [1, 0, -1, -2]}, "charge_transition_levels": [{"transition": "(+1/0)", "from_the_vacuum_eV": {"HSE06": -5.75, "screened hybrid": -5.76, "r²SCAN+rVV10": -5.73, "rev-vdW-DF2": -5.76, "r²SCAN+rVV10 with spin–orbit coupling": -5.72}, "above_the_valence_band_eV": {"HSE06": 0.37, "screened hybrid": 0.68, "r²SCAN+rVV10": 0.22, "rev-vdW-DF2": 0.17, "r²SCAN+rVV10 with spin–orbit coupling": 0.0}, "below_the_conduction_band_eV": {"HSE06": 1.99, "screened hybrid": 2.25, "r²SCAN+rVV10": 1.75, "rev-vdW-DF2": 1.69, "r²SCAN+rVV10 with spin–orbit coupling": 1.71}}, {"transition": "(0/-1)", "from_the_vacuum_eV": {"HSE06": -4.77, "screened hybrid": -4.78, "r²SCAN+rVV10": -4.74, "rev-vdW-DF2": -4.6, "r²SCAN+rVV10 with spin–orbit coupling": -4.71}, "above_the_valence_band_eV": {"HSE06": 1.35, "screened hybrid": 1.65, "r²SCAN+rVV10": 1.21, "rev-vdW-DF2": 1.33, "r²SCAN+rVV10 with spin–orbit coupling": 1.01}, "below_the_conduction_band_eV": {"HSE06": 1.02, "screened hybrid": 1.28, "r²SCAN+rVV10": 0.76, "rev-vdW-DF2": 0.54, "r²SCAN+rVV10 with spin–orbit coupling": 0.7}}, {"transition": "(-1/-2)", "caution": "Some of these results are doubtful; see the notes after them.", "from_the_vacuum_eV": {"HSE06": -3.59, "screened hybrid": -3.6, "r²SCAN+rVV10": -3.64, "rev-vdW-DF2": -3.78, "r²SCAN+rVV10 with spin–orbit coupling": -3.65}, "above_the_valence_band_eV": {"HSE06": 2.52, "screened hybrid": 2.83, "r²SCAN+rVV10": 2.32, "rev-vdW-DF2": 2.15, "r²SCAN+rVV10 with spin–orbit coupling": 2.08}, "below_the_conduction_band_eV": {"HSE06": -0.16, "screened hybrid": 0.1, "r²SCAN+rVV10": -0.34, "rev-vdW-DF2": -0.28, "r²SCAN+rVV10 with spin–orbit coupling": -0.37}, "notes_on_the_results": {"caution": ["At the charge -2, r²SCAN+rVV10 has another shape or spin than HSE06, and rev-vdW-DF2 starts from that."]}}], "agreement_of_the_methods": "HSE06, r²SCAN+rVV10 and rev-vdW-DF2 agree on the sign of the formation energy from the elements, and span 0.59 eV, or 10% of the largest. HSE06, screened hybrid, r²SCAN+rVV10 and rev-vdW-DF2 agree on its charge at mid-gap. From the vacuum, the 4 functionals' (+1/0) levels span 0.03 eV, or 1% of HSE06's gap. From the vacuum, the 4 functionals' (0/-1) levels span 0.18 eV, or 8% of HSE06's gap. From the vacuum, the 4 functionals' (-1/-2) levels span 0.19 eV, or 8% of HSE06's gap.", "states": [{"charge": 1, "method": "HSE06", "net_spin_μB": 0, "structure": "One Cu lies 0.53 Å along the normal and 0.26 Å sideways from a site of W, with 4 S at 2.27 (×2), 2.29 and 2.42 Å and 6 W at 3.00 (×2), 3.27 (×2) and 3.51 (×2) Å. From it, that site's other neighbours are 2 S at 3.05 Å.", "Bader_charges_e": ["Cu +0.54"], "one_electron_levels_in_the_gap_eV": {"HSE06": ["0.98: empty, 57% on W, 39% on S", "1.12: empty, 49% on W, 39% on S, 12% on Cu", "1.36: empty, 57% on W, 38% on S, 5% on Cu"], "r²SCAN+rVV10 with spin–orbit coupling": ["0.41 (×2): empty", "0.61 (×2): empty", "0.71 (×2): empty"]}, "charge_correction_eV": 0.74, "nearest_atoms": ["Cu 0.00 0.00 0.56", "S -1.33 -0.77 -1.32", "S 0.24 2.05 1.52", "S 1.89 -0.82 1.52", "S -1.63 -0.94 1.86", "S 1.94 -0.87 -1.63", "S 0.22 2.12 -1.63", "W -1.43 -2.61 0.15", "W -2.98 0.07 0.15", "W 1.87 -2.62 0.01", "W -1.34 2.93 0.00", "W 3.44 0.06 -0.12", "W 1.77 2.95 -0.12", "S 0.26 -3.51 1.61", "S -2.91 1.98 1.61"], "next_states_found": [{"higher_by_eV": {"HSE06": 0.05}, "net_spin_μB": 2, "structure": "One Cu lies 0.17 Å along the normal and 0.35 Å sideways from a site of W, with 5 S at 2.32 (×2), 2.38 (×2) and 2.50 Å and 5 W at 2.93, 2.95, 3.20, 3.29 and 3.49 Å. From it, that site's other neighbours are 1 S at 2.99 Å."}, {"higher_by_eV": {"HSE06": 0.1}, "net_spin_μB": 0, "structure": "One Cu lies 0.20 Å along the normal and 0.37 Å sideways from a site of W, with 5 S at 2.33 (×2), 2.36 (×2) and 2.47 Å and 5 W at 2.91, 2.94, 3.20, 3.31 and 3.50 Å. From it, that site's other neighbours are 1 S at 3.05 Å. Its moments are opposed (a broken-symmetry state), so this isn't a true gap between multiplets."}]}, {"charge": 0, "method": "HSE06", "net_spin_μB": 1, "structure": "One Cu lies 0.46 Å along the normal and 0.32 Å sideways from a site of W, with 4 S at 2.29 (×3) and 2.41 Å and 4 W at 2.97 (×2) and 3.24 (×2) Å. From it, that site's other neighbours are 2 S at 3.00 Å.", "largest_moments_μB": ["W 0.30", "W 0.30", "W 0.05", "W 0.05"], "Bader_charges_e": ["Cu +0.55"], "one_electron_levels_in_the_gap_eV": {"HSE06": ["0.04: up, filled, 71% on S, 19% on Cu, 10% on W", "0.08: up, filled, 76% on S, 16% on W, 8% on Cu", "0.49: up, filled, 57% on W, 40% on S", "1.35: up, empty, 48% on W, 41% on S, 12% on Cu", "1.42: up, empty, 56% on W, 38% on S, 6% on Cu", "0.13 (×2): down, filled, 75% on S, 13% on Cu, 12% on W", "1.28: down, empty, 58% on W, 37% on S, 5% on Cu", "1.39: down, empty, 47% on W, 41% on S, 12% on Cu", "1.69: down, empty, 59% on W, 37% on S"], "r²SCAN+rVV10 with spin–orbit coupling": ["0.06: filled", "0.12: filled", "0.32: filled", "0.67: empty", "0.77: empty", "0.82: empty", "0.86: empty", "1.00: empty"]}, "nearest_atoms": ["Cu 0.00 0.00 0.49", "S 0.30 2.03 1.51", "S 1.91 -0.76 1.51", "S -1.60 -0.93 1.84", "S -1.34 -0.77 -1.36", "S 0.27 2.12 -1.62", "S 1.97 -0.82 -1.62", "W -2.94 0.09 0.13", "W -1.40 -2.59 0.13", "W -1.25 2.95 -0.01", "W 1.93 -2.56 -0.01", "W 3.48 0.15 -0.09", "W 1.87 2.94 -0.09", "S -2.84 1.99 1.59", "S 0.31 -3.46 1.59"], "next_states_found": [{"higher_by_eV": {"HSE06": 0.0}, "net_spin_μB": 3, "structure": "One Cu lies 0.12 Å along the normal and 0.35 Å sideways from a site of W, with 5 S at 2.31 (×2), 2.35 (×2) and 2.60 Å and 5 W at 2.94 (×2), 3.17, 3.26 and 3.49 Å. From it, that site's other neighbours are 1 S at 2.95 Å."}, {"higher_by_eV": {"HSE06": 0.07}, "net_spin_μB": 1, "structure": "One Cu lies 0.11 Å along the normal and 0.36 Å sideways from a site of W, with 5 S at 2.33 (×4) and 2.63 Å and 5 W at 2.92, 2.94, 3.16, 3.29 and 3.50 Å. From it, that site's other neighbours are 1 S at 2.96 Å. Its moments are opposed (a broken-symmetry state), so this isn't a true gap between multiplets."}]}, {"charge": -1, "method": "HSE06", "net_spin_μB": 4, "structure": "One Cu lies 0.10 Å along the normal and 0.36 Å sideways from a site of W, with 5 S at 2.31 (×2), 2.34 (×2) and 2.62 Å and 6 W at 2.92 (×2), 3.24 (×2) and 3.53 (×2) Å. From it, that site's other neighbours are 1 S at 2.89 Å.", "largest_moments_μB": ["Cu 0.56", "W 0.38", "W 0.38", "W 0.31", "W 0.31", "W 0.27", "W 0.27"], "Bader_charges_e": ["Cu +0.69"], "one_electron_levels_in_the_gap_eV": {"HSE06": ["0.05 (×2): up, filled, 82% on S, 10% on Cu, 6% on W", "0.50: up, filled, 59% on W, 38% on S", "0.62: up, filled, 52% on W, 42% on S, 6% on Cu", "0.79: up, filled, 58% on W, 37% on S, 5% on Cu", "0.39: down, filled, 86% on S, 7% on Cu, 6% on W", "1.63 (×2): down, empty, 55% on W, 39% on S, 6% on Cu", "1.94: down, empty, 62% on W, 33% on S", "2.02: down, empty, 59% on S, 34% on Cu, 6% on W"], "r²SCAN+rVV10 with spin–orbit coupling": ["0.01: filled", "0.10: filled", "0.23: filled", "0.32: filled", "0.54: filled", "0.60: filled", "0.95: empty", "1.08: empty", "1.14: empty", "1.25: empty"]}, "charge_correction_eV": 0.81, "nearest_atoms": ["Cu 0.00 0.00 0.10", "S 0.31 1.74 1.60", "S -1.35 -1.14 1.60", "S -1.29 -1.10 -1.50", "S 0.31 1.67 -1.50", "S 1.93 -1.11 1.49", "S 2.01 -1.16 -1.63", "W -1.28 2.62 0.03", "W -2.91 -0.20 0.03", "W 1.95 -2.93 -0.04", "W 3.52 -0.22 -0.04", "W 1.90 2.62 0.01", "W -1.32 -2.96 0.01", "S -2.85 1.65 1.58", "S -2.84 1.64 -1.51"], "next_states_found": [{"higher_by_eV": {"HSE06": 0.04}, "net_spin_μB": 2, "structure": "One Cu lies 0.07 Å along the normal and 0.42 Å sideways from a site of W, with 5 S at 2.32 (×3), 2.33 and 2.70 Å and 4 W at 2.88 (×2), 3.23 and 3.26 Å. From it, that site's other neighbours are 1 S at 2.90 Å. Its moments are opposed (a broken-symmetry state), so this isn't a true gap between multiplets."}, {"higher_by_eV": {"HSE06": 0.12}, "net_spin_μB": 0, "structure": "One Cu lies 0.41 Å along the normal and 0.37 Å sideways from a site of W, with 4 S at 2.30 (×3) and 2.40 Å and 4 W at 2.93 (×2) and 3.23 (×2) Å. From it, that site's other neighbours are 2 S at 2.96 Å."}]}, {"charge": -2, "method": "HSE06", "net_spin_μB": 1, "structure": "One Cu lies 0.46 Å sideways from a site of W, with 6 S at 2.31 (×4), 2.82 and 2.84 Å and 4 W at 2.85 (×2), 3.25 and 3.27 Å.", "largest_moments_μB": ["Cu 0.48", "W -0.41", "W 0.26", "W -0.19", "S 0.18", "S 0.18", "W 0.18"], "Bader_charges_e": ["Cu +0.70"], "one_electron_levels_in_the_gap_eV": {"HSE06": ["0.29: up, filled, 79% on S, 16% on Cu, 5% on W", "0.44: up, filled, 90% on S, 6% on W", "0.89: up, filled, 51% on W, 41% on S, 8% on Cu", "1.04: up, filled, 62% on W, 35% on S", "1.90: up, empty, 59% on W, 38% on S", "0.37: down, filled, 89% on S, 6% on Cu, 6% on W", "0.97: down, filled, 56% on W, 40% on S", "1.08: down, filled, 57% on W, 39% on S", "1.83: down, empty, 55% on W, 35% on S, 10% on Cu", "2.23: down, empty, 57% on S, 36% on Cu, 6% on W"], "r²SCAN+rVV10 with spin–orbit coupling": ["0.21: filled", "0.39 (×2): filled", "0.59: filled", "0.79: filled", "0.88 (×2): filled", "1.28 (×2): empty", "1.34: empty"]}, "charge_correction_eV": 3.2, "nearest_atoms": ["Cu 0.00 0.00 0.00", "S 1.24 -1.19 -1.54", "S 1.24 -1.19 1.54", "S -0.39 1.67 -1.55", "S -0.39 1.68 1.55", "S -2.05 -1.20 1.54", "S -2.05 -1.20 -1.55", "W 2.83 -0.28 0.00", "W 1.20 2.58 0.00", "W -3.59 -0.31 0.00", "W -2.01 -3.01 0.00", "W 1.21 -3.04 0.00", "W -1.99 2.58 0.00", "S 2.76 1.58 1.54", "S 2.76 1.58 -1.54"], "next_states_found": [{"higher_by_eV": {"HSE06": 0.01}, "net_spin_μB": 3, "structure": "One Cu lies 0.08 Å along the normal and 0.43 Å sideways from a site of W, with 5 S at 2.31 (×3), 2.32 and 2.66 Å and 4 W at 2.88 (×2), 3.23 and 3.29 Å. From it, that site's other neighbours are 1 S at 2.90 Å."}]}], "lowest_neutral_shapes_of_the_search": [{"method": "r²SCAN+rVV10, roughly, in the small cell", "above_the_lowest_eV": 0.0, "net_spin_μB": 1, "structure": "One Cu lies 0.48 Å along the normal and 0.33 Å sideways from a site of W, with 4 S at 2.26 (×3) and 2.37 Å and 4 W at 2.95 (×2) and 3.25 (×2) Å. From it, that site's other neighbours are 2 S at 3.04 Å."}, {"method": "r²SCAN+rVV10, roughly, in the small cell", "above_the_lowest_eV": 0.01, "net_spin_μB": 3, "structure": "One Cu lies 0.36 Å sideways from a site of W, with 6 S at 2.33 (×3), 2.34, 2.73 and 2.80 Å and 5 W at 2.92 (×2), 3.19, 3.26 and 3.50 Å."}, {"method": "r²SCAN+rVV10, roughly, in the small cell", "above_the_lowest_eV": 0.05, "net_spin_μB": 3, "structure": "One Cu lies 0.20 Å along the normal and 0.37 Å sideways from a site of W, with 5 S at 2.30 (×2), 2.35 (×2) and 2.48 Å and 5 W at 2.91, 2.93, 3.18, 3.27 and 3.52 Å. From it, that site's other neighbours are 1 S at 3.07 Å."}, {"method": "r²SCAN+rVV10, roughly, in the small cell", "above_the_lowest_eV": 0.08, "net_spin_μB": 1, "structure": "One Cu lies 0.32 Å sideways from a site of W, with 6 S at 2.30, 2.33, 2.35 (×2), 2.78 and 2.83 Å and 6 W at 2.93, 2.96, 3.17, 3.22, 3.47 and 3.49 Å."}], "run_times": ["r²SCAN+rVV10 single point in our DFT code (48 atoms): 13 s on 4 vCPUs (AMD EPYC).", "r²SCAN+rVV10 rough relaxations of the search, up to eight in turn, in our DFT code, 24 runs (48 atoms): 59 to 1,705 s each on 4 vCPUs (AMD EPYC, Intel Xeon).", "relaxations with a learned potential, and not DFT (48 atoms): 9 s on one shared H100.", "relaxations with the learned potential PET-MAD, and not DFT (48 atoms): 96 s on 16 vCPUs (Intel Xeon).", "r²SCAN+rVV10 single point in our DFT code, 7 runs (108 atoms): 21 to 94 s each on 16 vCPUs (AMD EPYC, Intel Xeon).", "r²SCAN+rVV10 relaxation in our DFT code, 18 runs (108 atoms): 70 to 343 s each on 16 vCPUs (AMD EPYC, Intel Xeon).", "HSE06 single point in our DFT code (108 atoms): 15 s on one H200.", "HSE06 relaxation in our DFT code, 4 runs (108 atoms): 275 to 547 s each on 16 vCPUs (AMD EPYC, Intel Xeon).", "HSE06 relaxation in our DFT code, 15 runs (108 atoms): 12 to 24 s each on one H200.", "HSE06 relaxation in our DFT code (108 atoms): 18 s on one H100.", "HSE06 search for a lower electronic state in our DFT code, 4 runs (108 atoms): 397 to 1,078 s each on 32 vCPUs (AMD EPYC, AMD EPYC 9755).", "r²SCAN+rVV10 search for a lower electronic state in our DFT code, 9 runs (108 atoms): 161 to 460 s each on 16 vCPUs (AMD EPYC, Intel Xeon).", "screened hybrid single point in our DFT code (108 atoms): 20 s on one H200.", "screened hybrid single point with a search for a lower electronic state in our DFT code (108 atoms): 73 s on one H100.", "rev-vdW-DF2 single point in our DFT code (108 atoms): 19 s on 16 vCPUs (AMD EPYC).", "rev-vdW-DF2 relaxation with a search for a lower electronic state in our DFT code, 5 runs (108 atoms): 47 to 488 s each on 16 vCPUs (AMD EPYC, Intel Xeon).", "r²SCAN+rVV10 spin–orbit single point in our DFT code (108 atoms): 9 s on one H200.", "r²SCAN+rVV10 spin–orbit single point with a search for a lower electronic state in our DFT code (108 atoms): 31 s on one H100.", "HSE06 search for a lower electronic state in our DFT code, 4 runs (108 atoms): 30 to 45 s each on one H200.", "screened hybrid single point with a search for a lower electronic state in our DFT code, 4 runs (108 atoms): 32 to 83 s each on one H200.", "r²SCAN+rVV10 spin–orbit single point with a search for a lower electronic state in our DFT code, 4 runs (108 atoms): 15 to 35 s each on one H200.", "HSE06 search for a lower electronic state in our DFT code (108 atoms): 121 s on one H100."]}